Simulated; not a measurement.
{"formula": "GeOSe", "space_group": "I2_12_12_1", "property": "Bader charges", "method": {"name": "r²SCAN, with Bader's analysis of the density", "program": "our DFT code", "known_error": "In our tests on over 100 crystals, our DFT code's and VASP's mean charges of an element differed by 0.01 e in the median, and by about 0.3 e at most, in perchlorates, where our DFT code's match a calculation with all the electrons."}, "notes": ["A Bader charge is not an oxidation state: in a salt it's usually smaller, and in an alloy it also counts how the atoms share the space.", "Our own script averages the atoms' charges, and gives any maximum of the density on a bond between two like atoms of a non-metal or metalloid to those atoms.", "The remaining notes are on the crystal's structure and ground state.", "The gap in r²SCAN is typically 20 to 30% too narrow, by our tests."], "values": {"mean_charges_e": {"Ge": 1.78, "O": -1.25, "Se": -0.52}, "mean_basin_volumes_Å3": {"Ge": 12.1, "O": 17.0, "Se": 35.8}}, "structure": {"cell": {"a": 4.954, "b": 6.186, "c": 8.717}, "sites": [["Ge", "4c", 0, 0.25, 0.1164], ["O", "4b", 0.25, 0.3751, 0], ["Se", "4a", 0.2657, 0, 0.25]], "relaxed_in": "r²SCAN", "starting_structure": "a calculated one from the Alexandria database"}, "ground_state": {"method": "r²SCAN", "program": "our DFT code", "energy_above_hull_meV_per_atom": 123, "magnetic_order": "none"}, "notes_on_the_results": {"notes": ["The basins leave out 3% of the cell, where the density is under 0.001 electrons per bohr³.", "The remaining notes are on the crystal's structure and ground state.", "Another structure of this formula, one from Alexandria in space group P2_1/c, whose strongest bonds, judged by their lengths, form layers, lies 50 meV per atom below the crystal."]}, "run_times": {"this_property": ["Our DFT code, r²SCAN single point with Bader charges (6 atoms, 288 k-points): 23 s on 4 vCPUs (Intel Xeon)."]}}